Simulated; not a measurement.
{"formula": "Li(NH3)B3H8", "space_group": "Cc", "property": "effective masses", "method": {"name": "r²SCAN+rVV10 without spin–orbit coupling or phonons, as the bare bands' conductivity masses, averaged over each edge's carriers at 300 K", "program": "The DFT code and BoltzTraP2 26.3.1", "known_error": "We have no test on bands as narrow as its holes', whose masses depend strongly on the functional, and whose real carriers often hop as small polarons, while in our tests the electrons' masses of 12 semiconductors were 8% off HSE06's."}, "notes": ["A carrier's mass is the harmonic mean over directions.", "The distance to the next band is the least at one k-point, among the states within 0.1 eV of the edge.", "Coordinates of k are in the reciprocal axes of the conventional cell.", "The remaining notes are on the crystal's structure and ground state.", "The gap in r²SCAN+rVV10 is typically 20 to 30% too narrow, by our tests."], "structure": {"cell": {"a": 8.288, "b": 8.709, "c": 7.927, "beta": 109.76}, "sites": [["Li", "4a", 0, 0.1104, 0], ["B", "4a", 0.0521, 0.2383, 0.6235], ["B", "4a", 0.1317, 0.0704, 0.7589], ["B", "4a", 0.4072, 0.4011, 0.1602], ["N", "4a", 0.477, 0.1698, 0.5581], ["H", "4a", 0.065, 0.2408, 0.4767], ["H", "4a", 0.067, 0.3591, 0.6999], ["H", "4a", -0.0022, 0.3496, 0.1901], ["H", "4a", 0.1864, 0.0414, 0.2055], ["H", "4a", 0.1858, 0.0771, 0.9204], ["H", "4a", 0.2177, 0.1772, 0.7226], ["H", "4a", 0.332, 0.5063, 0.5473], ["H", "4a", 0.3339, 0.382, 0.2667], ["H", "4a", 0.3604, 0.1234, 0.4909], ["H", "4a", 0.3703, 0.2771, 0.0727], ["H", "4a", 0.5637, 0.1026, 0.528]], "relaxed_in": "r²SCAN+rVV10", "starting_structure": "a measured one from the Crystallography Open Database"}, "values": {"electron_mass_mₑ": 1.1, "electron_masses_by_direction_mₑ": {"at 3° from [10−1]": 0.84, "along b": 0.98, "at 6° from [101]": 1.7}, "electron_density_of_states_mass_mₑ": 1.8, "effective_density_of_conduction_states_at_300_K_per_cm3": 5.8e+19, "conduction_bottom_at": "zone-boundary point k = (0.5, 0.5, 0)", "distance_to_the_next_conduction_band_eV": 0.4, "hole_mass_mₑ": 6.3, "hole_masses_by_direction_mₑ": {"along b": 5.0, "at 4° from [101]": 5.3, "along [10−1]": 11}, "hole_density_of_states_mass_mₑ": 13, "effective_density_of_valence_states_at_300_K_per_cm3": 1.2e+21, "valence_top_at": "zone-boundary point k = (0.5, 0.5, −0.5)", "distance_to_the_next_valence_band_eV": 0.04}, "ground_state": {"method": "r²SCAN+rVV10", "program": "dft", "energy_above_hull_meV_per_atom": 78, "magnetic_order": "none"}, "notes_on_the_results": {"notes": ["The remaining notes are on the crystal's structure and ground state.", "Its volume ends 11% smaller than in the measured structure from which it began. The calculation leaves out thermal and zero-point expansion."]}, "run_times": {"this_property": ["r²SCAN+rVV10 single point with band energies, 5 runs (32 atoms, 45 k-points): from 10 s (bands at 72 k-points) to 25 s (bands at 288 k-points) on 16 vCPUs (AMD EPYC), summing to 98 s.", "BoltzTraP2, band interpolation and Boltzmann transport (32 atoms, 6 bands, 592 irreducible k-points): 5 s on 4 vCPUs (Intel Xeon).", "Together these used 26 vCPU-minutes."]}}